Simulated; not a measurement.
{"film": "amorphous In–Ga–Zn oxide (In:Ga:Zn = 4:2:3)", "defect": "none", "method": "Plane-wave PAW DFT in VASP 6.6.1, with the potentials In_d, Ga_d_GW, Zn, O and H, at 450 eV, in a periodic amorphous cell of about 72 metal atoms, made self-consistent at the one k-point (¼, ¼, ¼). Each run begins with a rough one in PBEsol, which in a charged cell gives a BRMIX warning, as it starts from neutral atoms. Every run is a single point at a structure that r²SCAN relaxed in our DFT code, in a cell that a learned potential had quenched. r²SCAN and LAK are meta-GGAs, and HSE06 is a screened hybrid. A shift is a core electron's binding energy, as XPS sees it, less its element's mean in the perfect cell. An initial-state shift has no hole, and is that of the depth of r²SCAN's 1s level, for the metals too. A shift with the hole comes from the cost in total energy of taking an electron from one atom's O 1s, In 3d, Ga 2p or Zn 2p shell and out of the cell, while the valence electrons relax, without spin, and the atoms and the other core electrons are held. That cost less the 1s level's depth is set against its mean over eight O, or two atoms of that metal, drawn at random from the perfect cell, and the difference is added to the initial-state shift. So a cell's drawn atoms of one element have the same mean shift in every method, and the methods' agreement on the metals is partly by construction. The crystals were relaxed in r²SCAN in VASP, and then run likewise. In, Ga and Zn count as bonded to O within 2.65, 2.35 and 2.5 Å, and to H within 2.45, 2.2 and 2.25, and H to O within 1.3.", "film's_making": "The film is modelled by 6 cubic, periodic and stoichiometric cells of 168 atoms, with no surface and no hydrogen of their own. A learned potential cooled each from a melt, at 10 K/ps from 1,900 to 700 K, at no pressure. 2 more of this film's cells were dropped for beginning to crystallise. r²SCAN relaxed the cells to zero pressure, though a cube keeps a shear stress of about 1 GPa, and aged them: it put a vacancy (neutral, and +2) or a proton at each O, or a hydride beside each metal atom, relaxed, undid that and relaxed again, and kept any form that was over 0.04 eV lower with no O–O or metal–metal bond. A wider search can still find lower ones. A sputtered or ALD film isn't made so, and its structure may differ.", "known_errors": "An initial-state shift can have the wrong sign beside a defect: in our first 450 or so defects, r²SCAN's hole added 0.4 to 1.0 eV at a hydroxyl, and took 0.3 to 1.0 eV from a metal with trapped electrons, 0.2 ± 0.1 from a hydride's metal and 0.1 ± 0.2 from an O beside a vacancy. Beside a charged defect that was alone, with no free carriers, the shifts would be roughly 0.2 eV higher for each positive charge and lower for each negative one, which can be 100% of them, and that isn't added. The few drawn atoms leave the zero of the shifts with a hole unsure by about 0.04 eV, or 8% of a shift of 0.5 eV. In five defects' cells, a cutoff of 600 eV or four k-points moved r²SCAN's shifts by at most 0.01 eV, or 2% of their mean size. Between gases, such shifts were within about 5% of those of PySCF with all electrons, though each metal had only two or three gases. No larger cell was tried, and no second code has repeated a film.", "lab_check": "Against hydroxyls' measured O 1s shifts in eight crystalline hydroxides and oxyhydroxides, r²SCAN's were 14% (0.16 eV) off on average, mostly too small, which passes our bar of 25%. LAK's and HSE06's were 12% off. In amorphous InGaZnO₄, ZnGa₂O₄ and ZnAl₂O₄, seven separations of O 1s from a metal's line, less the same in that metal's own oxide, were 92% (0.23 eV) off in r²SCAN, which misses that bar, though the sources themselves scatter by 0.1 to 0.3 eV. The shifts of metal–metal bonds in GaSe and InSe had the right sign and were 33% too small, but are too few for a test. No shift at a vacancy or a hydride was checked.", "series": "XPS shifts: perfect cells of amorphous In–Ga–Zn oxide (In:Ga:Zn = 4:2:3)", "cell": {"name": "cell 5", "atoms": "In32 Ga16 Zn24 O96", "side_Å": 12.91, "film's_density_g/cm³": 6.04}, "atoms": [{"line": "In 3d of atom 15", "neighbours": "O at 2.09, 2.12, 2.12, 2.17, 2.18 and 2.29 Å; nearest metal In at 2.92 Å", "initial-state_shift_in_r²SCAN_eV": -0.15, "shift_with_the_hole_eV": {"r²SCAN": -0.09, "LAK": -0.1, "HSE06": -0.1}}, {"line": "In 3d of atom 18", "neighbours": "O at 2.06, 2.11, 2.17, 2.20 and 2.29 Å; nearest metal In at 3.18 Å", "initial-state_shift_in_r²SCAN_eV": 0.18, "shift_with_the_hole_eV": {"r²SCAN": 0.12, "LAK": 0.13, "HSE06": 0.13}}, {"line": "Ga 2p of atom 34", "neighbours": "O at 1.80, 1.83, 1.85 and 1.86 Å; nearest metal Ga at 2.97 Å", "initial-state_shift_in_r²SCAN_eV": -0.62, "shift_with_the_hole_eV": {"r²SCAN": -0.59, "LAK": -0.63, "HSE06": -0.61}}, {"line": "Ga 2p of atom 35", "neighbours": "O at 1.83, 1.94, 1.95, 1.98 and 2.01 Å; nearest metal Zn at 3.07 Å", "initial-state_shift_in_r²SCAN_eV": 0.31, "shift_with_the_hole_eV": {"r²SCAN": 0.28, "LAK": 0.32, "HSE06": 0.3}}, {"line": "Zn 2p of atom 50", "neighbours": "O at 1.93, 2.00, 2.02, 2.07 and 2.48 Å; nearest metal Zn at 2.98 Å", "initial-state_shift_in_r²SCAN_eV": -0.08, "shift_with_the_hole_eV": {"r²SCAN": -0.07, "LAK": -0.08, "HSE06": -0.11}}, {"line": "Zn 2p of atom 58", "neighbours": "O at 1.89, 1.97, 2.04 and 2.11 Å; nearest metal Ga at 2.84 Å", "initial-state_shift_in_r²SCAN_eV": 0.72, "shift_with_the_hole_eV": {"r²SCAN": 0.71, "LAK": 0.72, "HSE06": 0.75}}, {"line": "O 1s of atom 73", "neighbours_(and_how_many_O_each_metal_has)": "Ga at 1.86 Å (4 O), In at 2.18 Å (6 O), In at 2.18 Å (6 O)", "initial-state_shift_in_r²SCAN_eV": 0.32, "shift_with_the_hole_eV": {"r²SCAN": 0.22, "LAK": 0.24, "HSE06": 0.25}}, {"line": "O 1s of atom 75", "neighbours_(and_how_many_O_each_metal_has)": "Ga at 1.84 Å (4 O), Ga at 1.86 Å (4 O), In at 2.12 Å (6 O)", "initial-state_shift_in_r²SCAN_eV": 0.0, "shift_with_the_hole_eV": {"r²SCAN": 0.25, "LAK": 0.29, "HSE06": 0.27}}, {"line": "O 1s of atom 76", "neighbours_(and_how_many_O_each_metal_has)": "Zn at 1.95 Å (4 O), Zn at 2.04 Å (4 O), In at 2.13 Å (6 O), In at 2.32 Å (6 O)", "initial-state_shift_in_r²SCAN_eV": -0.06, "shift_with_the_hole_eV": {"r²SCAN": -0.24, "LAK": -0.25, "HSE06": -0.27}}, {"line": "O 1s of atom 81", "neighbours_(and_how_many_O_each_metal_has)": "Ga at 1.82 Å (4 O), Ga at 1.96 Å (5 O), In at 2.09 Å (5 O)", "initial-state_shift_in_r²SCAN_eV": 0.05, "shift_with_the_hole_eV": {"r²SCAN": 0.22, "LAK": 0.23, "HSE06": 0.22}}, {"line": "O 1s of atom 88", "neighbours_(and_how_many_O_each_metal_has)": "Ga at 1.85 Å (4 O), Ga at 1.86 Å (4 O), In at 2.19 Å (6 O)", "initial-state_shift_in_r²SCAN_eV": -0.07, "shift_with_the_hole_eV": {"r²SCAN": 0.1, "LAK": 0.11, "HSE06": 0.09}}, {"line": "O 1s of atom 90", "neighbours_(and_how_many_O_each_metal_has)": "Zn at 2.01 Å (5 O), In at 2.15 Å (5 O), In at 2.22 Å (6 O), In at 2.24 Å (5 O)", "initial-state_shift_in_r²SCAN_eV": 0.03, "shift_with_the_hole_eV": {"r²SCAN": -0.22, "LAK": -0.23, "HSE06": -0.22}}, {"line": "O 1s of atom 110", "neighbours_(and_how_many_O_each_metal_has)": "Ga at 1.88 Å (4 O), Zn at 1.97 Å (4 O), Zn at 2.08 Å (4 O), In at 2.18 Å (6 O)", "initial-state_shift_in_r²SCAN_eV": 0.28, "shift_with_the_hole_eV": {"r²SCAN": 0.37, "LAK": 0.36, "HSE06": 0.38}}, {"line": "O 1s of atom 139", "neighbours_(and_how_many_O_each_metal_has)": "Zn at 1.91 Å (4 O), In at 2.11 Å (5 O), In at 2.14 Å (6 O), Zn at 2.26 Å (5 O)", "initial-state_shift_in_r²SCAN_eV": -0.08, "shift_with_the_hole_eV": {"r²SCAN": -0.25, "LAK": -0.3, "HSE06": -0.26}}], "initial-state_shifts_of_all_its_atoms_in_r²SCAN_eV": {"In": {"atoms": 32, "standard_deviation": 0.26, "least": -0.65, "most": 0.56, "mean_by_neighbours,_where_three_or_more_have_them": {"the 15 with 5 O": 0.1, "the 16 with 6 O": -0.13}}, "Ga": {"atoms": 16, "standard_deviation": 0.22, "least": -0.62, "most": 0.31, "mean_by_neighbours,_where_three_or_more_have_them": {"the 13 with 4 O": -0.02, "the 3 with 5 O": 0.08}}, "Zn": {"atoms": 24, "standard_deviation": 0.38, "least": -0.86, "most": 0.72, "mean_by_neighbours,_where_three_or_more_have_them": {"the 19 with 4 O": 0.08, "the 5 with 5 O": -0.32}}, "O": {"atoms": 96, "standard_deviation": 0.4, "least": -1.2, "most": 1.41, "mean_by_neighbours,_where_three_or_more_have_them": {"the 6 with GaZn2": -0.23, "the 3 with GaZn3": 0.38, "the 10 with In2Ga": -0.1, "the 7 with In2GaZn": 0.43, "the 6 with In2Zn": -0.55, "the 12 with In2Zn2": 0.02, "the 6 with In3": -0.21, "the 11 with In3Zn": -0.1, "the 5 with In4": 0.01, "the 8 with InGa2": 0.2, "the 5 with InGaZn": -0.28, "the 6 with InGaZn2": 0.14}}}, "mean_binding_energy_of_O_1s_less_a_metal_line's,_less_the_same_in_its_crystalline_oxide_eV": {"In 3d, against In₂O₃": {"r²SCAN": 0.11, "LAK": 0.1, "HSE06": 0.09}, "Ga 2p, against β-Ga₂O₃": {"r²SCAN": -0.31, "LAK": -0.29, "HSE06": -0.3}, "Zn 2p, against ZnO": {"r²SCAN": -0.39, "LAK": -0.39, "HSE06": -0.37}}, "mean_seconds_for_one_hole_on_16_vCPUs,_with_the_last_two_starting_from_r²SCAN's_orbitals": {"the start in PBEsol": 261, "r²SCAN": 430, "LAK": 546, "HSE06": 2763}, "run_times": ["r²SCAN ground state, with core levels and field gradients, in VASP (168 atoms): 657 s on 16 vCPUs (AMD EPYC).", "single points with a core hole in r²SCAN, then LAK, then HSE06, in VASP, 14 runs (168 atoms): 3,357 to 5,246 s each on 16 vCPUs (AMD EPYC, Intel Xeon).", "LAK ground state, with core levels and field gradients, in VASP (168 atoms): 897 s on 16 vCPUs (AMD EPYC).", "HSE06 ground state, with core levels and field gradients, in VASP (168 atoms): 3,094 s on 16 vCPUs (Intel Xeon)."]}